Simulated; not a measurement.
{"formula": "Ca3MoN4", "space_group": "Pmn2_1", "property": "spontaneous polarisation and its reversal", "method": {"name": "r²SCAN, by the Berry phase along a path from a relaxed non-polar structure, at 0 K", "program": "The DFT code, with our own scripts for that structure, the path, the branch and the barrier", "known_error": "In our tests on 22 ferroelectric phases, the polarisation at 0 K was typically 28% from the one measured at finite temperature and usually too high, by half or more in all five with barriers under 5 meV per atom. At worst it was 6.6 times the measured one in SrBi₂Ta₂O₉ and 3.5 times in Sn₂P₂S₆, or 1.9 and 2.3 times other published values, which we took up only after seeing those misses. No measurement tests the barrier or the field."}, "notes": ["The polarisation is the change from the reference, a non-polar structure halfway to the reversed crystal, on the one branch that the Berry phase follows over 7 points of a path from there to the crystal, which are interpolated and not relaxed. It is the charge that this route carries, and one that moves other atoms, or turns whole molecules, can give another size or the opposite sign.", "The reference was relaxed with its symmetry held, and is given with its own axes, origin and order of sites.", "The shifts of the crystal's sites run from the reference to the crystal, and are measured from the mean of the N atoms.", "The reference is the top of the path. Another route could be easier.", "The ideal field comes from the path's steepest slope of the energy against the polarisation, with the whole crystal turning over at once. Real crystals switch at far lower fields, by moving the walls between domains, if they don't break down first.", "Of five far references that were found, DFT was given only the one that a learned potential, PET-OMat, chose after relaxing each itself. No value here is the potential's.", "References were sought only in the crystal's primitive cell. An antipolar order that needs a larger cell wasn't tried, and could lie far lower, even below the crystal.", "The remaining notes are on the crystal's structure and ground state.", "The gap in r²SCAN is typically 20 to 30% too narrow, by our tests."], "caution": "Some of these results are doubtful; see the notes after them.", "values": {"spontaneous_polarisation_μC_per_cm2": 65.3, "switching_barrier_upper_bound_meV_per_atom": 135, "polar_well_depth_upper_bound_meV_per_atom": 135, "ideal_switching_field_upper_bound_MV_per_cm": 36.0, "its_components_along_the_axes_μC_per_cm2": {"c": -65.3}, "quanta_between_branches_μC_per_cm2": {"c": 31.7}, "shifts_along_the_polarisation_Å": {"Ca1": 0.26, "Ca2": 0.26, "Mo": 0.49, "N1": 0.11, "N2": -0.28, "N3": 0.08}, "reference_band_gap_eV": 1.59, "reference_energy_above_the_crystal_meV_per_atom": 135, "reference_structure": {"space_group": "Pmmn", "origin_choice": 2, "cell": {"a": 4.646, "b": 7.917, "c": 6.764}, "sites": [["Ca", "2a", 0.25, 0.25, 0.1481], ["Ca", "4e", 0.25, 0.5028, 0.6766], ["Mo", "2b", 0.25, 0.75, 0.1771], ["N", "2a", 0.25, 0.25, 0.8215], ["N", "2b", 0.25, 0.75, 0.8999], ["N", "4e", 0.25, 0.5432, 0.3124]]}}, "structure": {"cell": {"a": 7.644, "b": 6.61, "c": 5.173}, "sites": [["Ca", "2a", 0, 0.1512, 0], ["Ca", "4b", 0.2436, 0.3276, 0.5], ["Mo", "2a", 0, 0.8241, 0.4552], ["N", "2a", 0, 0.1041, 0.5291], ["N", "2a", 0, 0.8205, 0.1031], ["N", "4b", 0.2113, 0.6876, 0.5335]], "relaxed_in": "r²SCAN", "starting_structure": "a calculated one from the Open Quantum Materials Database"}, "ground_state": {"method": "r²SCAN", "program": "dft", "energy_above_hull_meV_per_atom": 0, "magnetic_order": "none"}, "notes_on_the_results": {"notes": ["The path has a gap at every point that was calculated.", "The search went on to far references, which take a large shear, or a shift of over 1.2 Å for some atom or 0.56 Å as a root mean square. Their paths' values are printed only for comparison, since a real crystal may well not switch by so long a route.", "A far one, in space group Cmcm, lies 149 meV per atom above the crystal. Its unrelaxed path's barrier is 149 meV per atom, and it carries 65.3 μC/cm²."]}, "run_times": {"this_property": ["r²SCAN relaxation (16 atoms, 54 k-points, 6 steps): 9 s on 16 vCPUs (AMD EPYC).", "r²SCAN relaxation, 3 runs (16 atoms): from 12 s (54 k-points, 2 steps) to 26 s (48 k-points, 9 steps) on 4 vCPUs (AMD EPYC), summing to 50 s.", "r²SCAN single point, 2 runs (16 atoms): 15 s (168 k-points) and 16 s (144 k-points) on 4 vCPUs (AMD EPYC).", "r²SCAN single point with band energies, 2 runs (16 atoms): 10 s (54 k-points, bands at 78 k-points) and 10 s (48 k-points, bands at 72 k-points) on 16 vCPUs (AMD EPYC).", "r²SCAN single point with band energies, 2 runs (16 atoms): 9 s (54 k-points, bands at 4 k-points) and 10 s (48 k-points, bands at 20 k-points) on 4 vCPUs (AMD EPYC).", "r²SCAN single point with Berry-phase polarisation, 8 runs (16 atoms, 175 k-points): 19 to 27 s each on 4 vCPUs (AMD EPYC), summing to 3.2 min.", "r²SCAN single point with Berry-phase polarisation, 9 runs (16 atoms, 175 k-points): 8 to 13 s each on 16 vCPUs (AMD EPYC), summing to 92 s.", "The learned potential PET-OMat, screening of polarisation-switching paths (16 atoms, 5 paths): 26 s on 4 vCPUs (AMD EPYC).", "Together these used 54 vCPU-minutes."]}}